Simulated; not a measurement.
{"title": "A matched pair for the selective deposition of Ru: Ru(EtCp)₂, with SiMe₃(NMe₂) as the inhibitor, on W(110) and on SiOCH", "precursor": "Ru(EtCp)₂ [bis(ethylcyclopentadienyl)ruthenium]", "inhibitor": "SiMe₃(NMe₂) [(dimethylamino)trimethylsilane]", "co-reactant": "H₂ [hydrogen]", "series": ["Selective deposition: Ru(EtCp)₂ [bis(ethylcyclopentadienyl)ruthenium], after SiMe₃(NMe₂) [(dimethylamino)trimethylsilane], on two surfaces. The first is each member in turn, and the second is methylated amorphous SiO₂ (a model of SiOCH), with 2.8 Si–CH₃ and 1.4 OH per nm²", "Selective deposition: Ru(EtCp)₂ [bis(ethylcyclopentadienyl)ruthenium], after each inhibitor, on two surfaces. The first is bare W(110), and the second is methylated amorphous SiO₂ (a model of SiOCH), with 2.8 Si–CH₃ and 1.4 OH per nm²"], "method": "Plane-wave PAW DFT, on periodic slabs. Learned potentials quenched any glass and proposed the poses and paths, and r²SCAN+rVV10 refined the lowest, so it gives the structures, bond lengths and charges. The other functionals' energies are single points on those structures, with hybrids only where the slab has a gap. A lower pose or path may exist, and only a few sorts of first reaction were searched. On a layer those were up to three sorts at what is left of the surface, and one attack on the inhibitor.", "known_errors": "Such calculations failed our test of whether they predict a measured selectivity. A kinetic rule, which we fixed beforehand, turned their energies into a call of growth on one surface, on the other, or with no selectivity. It was right for 22 of 50 published cases (44%), where always saying “no selectivity” is right for 25. Of the 25 selective cases it got 6 and had 3 backwards, and it called 9 of the other 25 selective. Where all the functionals agreed it was right for 19 of 38. On 24 further cases it got 11, as does that same guess. This tests the slabs, the energies and that rule together, and says nothing of any one energy's accuracy. The simpler comparisons of rates that are given here weren't tested themselves, and neither they nor the methods' agreement should be read as a forecast of whether or where a film grows. Each surface is one small, ideal patch, which is taken to stay as it is. A rate is that of the most reactive site that was found, however scarce, so a face with few such sites can seem as reactive as one with many. Steps, grain boundaries, dirt, later reactions, the precursor's decomposition in the gas and the growth of nuclei are left out, so a ratio of first steps' rates isn't a film's selectivity. This method's transition states missed our check against measurements: r²SCAN+rVV10 put 18 of 19, mostly of small molecules on silicon and metals, lower against the gas than experiments do, and was off by 0.38 eV on average (76% of their mean size, or 3.7 decades in a rate at 250 °C), and rev-vdW-DF2 by 0.30 eV (59%). A second check judged r²SCAN+rVV10's mean errors by pass marks that we fixed beforehand. Its measurements are mostly of small molecules, and its desorptions mostly of weakly bound ones, near 200 K. The 55 free-energy barriers to desorption from metals were 22% off, mostly too high, which passes, but is no better than guessing one value for all (rev-vdW-DF2 was 30% off, mostly too low, and misses). Without Au and Ag r²SCAN+rVV10's error is 32%, which would miss. The 31 on bare oxides and graphite were 18% off, which passes (rev-vdW-DF2 was 29% off, and misses). The 20 prefactors of desorption were 1.5 decades off, mostly too high, which only just passes, but is no better than guessing one value for all. The 16 free-energy barriers to a first reaction on metals were 26% off, mostly too low, which misses (rev-vdW-DF2 was 26% off, mostly too low, and misses). The 14 free-energy barriers to a layer's decomposition on metals were 51% off, mostly too high, which misses, and is no better than guessing one value for all (rev-vdW-DF2 was 50% off, and misses). The worst was four times too high, in a perfect layer that left its fragments no free site, and 3 more layers gave no value. The 10 chances that a precursor reacts at a collision were 4.2 decades off, too high in 8, which misses, and is no better than guessing one value for all (rev-vdW-DF2 was 4.0 decades off, too high in 8, and misses). About half of those references are our estimates from the dose that saturates a face, whereas the calculation is for its best site. The 12 chances that H₂ or CH₄ reacts at a collision with a metal were 1.6 decades off, too high in 12, which passes (rev-vdW-DF2 was 1.0 decades off, too high in 10, and passes). The 43 full layers' densities were 27% off, which misses. On metals the outcome was right for 42 of 43 molecules that react on heating, and 18 of 27 that leave whole, which misses. Another 5 of its slowest cases hadn't ended. No rate was checked for a precursor of Mo, Ru or Hf, on a native oxide, or for any precursor on a layer. The SiOCH slab may not be in its lowest form. ", "definitions": "Energies are electronic ones, in eV, with no zero-point term. A binding energy, a top and a reaction energy count from the surface and the molecule apart, and are negative where they lie lower. A reaction's top is its highest saddle, or what stands in for one, and its products may lie higher still. Its barrier is that top above the whole molecule's bound state, as it's given. No barrier was searched between that state and the gas or a path's start, so the desorption barrier is taken as the binding's size. A reaction's values are those of the site where its path was followed, and its product may lie lower at another. A table of the fastest reaction's rates takes each method's own fastest at each temperature. But on a layer each reaction's way in from the gas was followed too, and gives the top where it's the harder step. A layer's loss counts from the intact layer, with any co-reactant apart. It's that of one of the better-held molecules, so a weaker one may go sooner, and the last ones later. A method that has no value for it is given r²SCAN+rVV10's in the fates. Those and the uptakes are a freshly dosed layer's, before any co-reactant. A star marks what is bound to the surface, and ·H a molecule or ligand that has taken up a hydrogen.", "rates": {"about": "Rates are by transition-state theory, from each named method's energies on r²SCAN+rVV10's structures, with a value for each temperature. The spread is the range of the methods' logarithms. rev-vdW-DF2 and optB88-vdW are close kin, so their agreement shows little. Gases are ideal, with their translation, rigid rotation, symmetry number and spin. Calculated vibrations are r²SCAN+rVV10's harmonic ones, of the whole molecule and of the surface's light atoms that it engages. A small imaginary one counts as real, and any under 50 cm⁻¹ is raised to that. Estimated vibrations come from a rule of ours, which turns a gas's rigid motions into soft vibrations and is fitted to calculated ones, so their prefactors are only typical ones. On 919 calculated states, most of them outside that fit, it misses the free energy's thermal part by 12% on average (about 13-fold in a rate at 280 °C), and by far more with bulky ligands, so it's shifted to match a like calculated state where there is one. For a bulky precursor that is bonded or reacting on an insulator's layer, that shift instead comes from fits of ours to how tightly its structure is held, made on about 4,000 calculated states. With each face left out in turn, they miss those states' thermal part by 5% on average (about threefold in a rate at 250 °C). They're less sure in the most crowded states, and at a top that is no saddle. On a conductor's layer the same fits are used, and are less sure, since they were made on insulators. They're corrected there by half of their mean miss on the clean face, for that precursor or else for others. Every site is taken to cover 0.2 nm², to match the calculated one, to ignore its neighbours and to trap each molecule that strikes it while it's empty. Desorption follows from that by detailed balance. “At once” marks a constant over kT/h, about 10¹³ s⁻¹, where this theory fails and no spread is given. A reaction's rate is how fast an unreacted site is converted for good, if that were its only reaction. A product can fall back until its by-product leaves, or until a further step uses it up, which is assumed to take a second. Only the time that a site spends unreacted is counted, so a rate can exceed that step's. A layer's group that leaves as a molecule counts as lost only once it's in the gas. An H atom that splits off an arriving molecule on a metal is assumed not to return. The rate includes the wait for a molecule, so it can't exceed the collisions, and methods that all reach that limit may still differ on the barrier. Tunnelling, other conformers and a weakly bound molecule's free gliding are left out, so the spread isn't the whole error. These are single steps on an ideal face, and not rates of growth.", "celsius": [150, 250, 350], "pressures_Pa": {"precursor": 10, "inhibitor": 100, "co-reactant": 100}}, "surfaces": {"W(110)": {"is": "bare W(110)", "work_function_eV": {"r²SCAN+rVV10": 4.99}}, "SiOCH": {"is": "methylated amorphous SiO₂ (a model of SiOCH), with 2.8 Si–CH₃ and 1.4 OH per nm²", "note": "This is one patch of 1.5 nm² of one glass, whose sites differ from each other and from other patches'. It has strained small rings, and hollows about 5 Å deep. Its methyls are all on top, where a real low-k film also has them inside, and often pores.", "slab's_band_edges_from_the_vacuum_eV": {"r²SCAN+rVV10": {"highest_filled": -7.73, "lowest_empty": -1.43}, "HSE06-D3(BJ)": {"highest_filled": -8.57, "lowest_empty": -1.24}}}}, "precursor_on_the_clean_surfaces": {"W(110)": {"cell": "1.13 nm², 64 atoms before the gas, 3×3 k-points and 510 eV", "doubts": ["Some of these results are doubtful; see the notes after them."], "whole_molecule": {"held_by": "4 bonds between its Ru and the face's W and 10 bonds between its C and the face's W", "shortest_distances_Å": {"its Ru to the face's W": 2.47, "its C to the face's W": 2.15}, "its_most_stretched_bond": "Ru–C, by 53%", "bader_charge_of_the_bound_molecule_e": -2.19, "binding_energy_eV": {"r²SCAN+rVV10": -4.36, "rev-vdW-DF2": -3.82, "optB88-vdW": -3.54, "spread": "0.82 eV (19%)"}, "vibrations": "calculated"}, "fastest_reaction_by_r²SCAN+rVV10_at_250_C": {"equation": "Ru(EtCp)₂ → C₁₄H₁₇Ru* + H*, by C–H scission", "doubts": ["Some of these results are doubtful; see the notes after them."], "sort": "scission of one of its C–H bonds", "lengths_at_its_top_Å": {"C–H, parting": 1.49}, "bader_charge_of_the_gas's_atoms_at_its_end_e": -2.66, "vibrations": "calculated", "log10_prefactor_per_second_at_250_C": 13.3, "notes_on_the_results": {"doubts": ["On its path the molecule comes near its periodic image, so the values include that contact."]}}, "log10_rate_of_the_fastest_reaction_per_site_per_second": {"r²SCAN+rVV10": [4.2, 4.1, 4.1], "rev-vdW-DF2": [4.2, 4.1, 4.1], "optB88-vdW": [4.2, 4.1, 4.1], "spread": [0.0, 0.0, 0.0]}, "other_reactions": [{"equation": "Ru(EtCp)₂ → Ru(EtCp)* + EtCp*", "doubts": ["Some of these results are doubtful; see the notes after them."], "notes_on_the_results": {"doubts": ["At 250 °C its product mostly falls back.", "One of its bonds parts where no saddle was located, so its saddle is that of another stage.", "On its path the molecule comes near its periodic image, so the values include that contact."]}}], "notes_on_the_results": {"doubts": ["The bound molecule comes within 2.7 Å of its periodic image, so its energy includes that contact.", "The bound molecule has a bond far longer than in the gas (Ru–C, by 53%), so it's only loosely called whole. Its binding, and the barriers that count from it, are those of a molecule that has already opened or partly come apart."]}}, "SiOCH": {"cell": "1.45 nm², 109 atoms before the gas, 1×1 k-points and 540 eV", "whole_molecule": {"held_by": "no bond or hydrogen bond, going by distances", "shortest_distances_Å": {"its C to the face's H": 2.1}, "bader_charge_of_the_bound_molecule_e": 0.03, "binding_energy_eV": {"r²SCAN+rVV10": -0.84, "rev-vdW-DF2": -0.77, "optB88-vdW": -1.1, "HSE06-D3(BJ)": -0.97, "ωB97M-V": -0.9, "spread": "0.33 eV (39%)"}, "vibrations": "calculated", "desorption": {"log10_prefactor_per_second_at_250_C": 17.3, "log10_rate_constant_per_second": {"r²SCAN+rVV10": [8.6, 10.3, 11.4], "rev-vdW-DF2": [9.3, 10.9, 11.9], "optB88-vdW": [5.5, 7.8, 9.3], "HSE06-D3(BJ)": [7.0, 9.0, 10.3], "ωB97M-V": [7.8, 9.6, 10.8], "spread": [3.8, 3.1, 2.6]}}}, "fastest_reaction_by_r²SCAN+rVV10_at_250_C": {"equation": "O–H* + Ru(EtCp)₂ → O–Ru(EtCp)* + EtCpH", "doubts": ["Some of these results are doubtful; see the notes after them."], "sort": "exchange of its EtCp with the face's O–H", "lengths_at_its_top_Å": {"O–H, parting": 1.24, "H–C, forming": 1.35, "Ru–O, forming": 2.17}, "reaction_energy_with_the_by_product_in_the_gas_eV": {"r²SCAN+rVV10": 1.98, "rev-vdW-DF2": 1.89, "optB88-vdW": 1.57, "HSE06-D3(BJ)": 1.96, "ωB97M-V": 2.02, "spread": "0.45 eV (23%)"}, "desorption_barrier_of_the_by_product_eV": {"r²SCAN+rVV10": 1.73, "rev-vdW-DF2": 1.62, "optB88-vdW": 1.71, "HSE06-D3(BJ)": 1.57, "ωB97M-V": 1.57, "spread": "0.16 eV (9%)"}, "vibrations": "calculated", "log10_prefactor_per_second_at_250_C": 12.2, "notes_on_the_results": {"doubts": ["A stretch of its way has no located saddle, and a higher one may lie there."]}}, "log10_rate_of_the_fastest_reaction_per_site_per_second": {"r²SCAN+rVV10": [-18.6, -14.5, -11.5], "rev-vdW-DF2": [-17.8, -13.6, -10.9], "optB88-vdW": [-13.9, -10.6, -8.3], "HSE06-D3(BJ)": [-18.7, -14.3, -11.4], "ωB97M-V": [-19.5, -15.1, -12.5], "spread": [5.6, 4.5, 4.2]}}}, "inhibitor_on_the_clean_surfaces": {"W(110)": {"cell": "1.13 nm², 64 atoms before the gas, 3×3 k-points and 510 eV", "whole_molecule": {"held_by": "1 bond between its N and the face's W", "shortest_distances_Å": {"its N to the face's W": 2.41}, "its_most_stretched_bond": "Si–N, by 6%", "bader_charge_of_the_bound_molecule_e": -0.08, "binding_energy_eV": {"r²SCAN+rVV10": -1.38, "rev-vdW-DF2": -1.11, "optB88-vdW": -1.14, "spread": "0.27 eV (20%)"}, "vibrations": "calculated", "desorption": {"log10_prefactor_per_second_at_250_C": 19.1, "log10_rate_constant_per_second": {"r²SCAN+rVV10": [3.1, 6.2, 8.3], "rev-vdW-DF2": [6.4, 8.8, 10.5], "optB88-vdW": [6.1, 8.6, 10.2], "spread": [3.3, 2.6, 2.2]}}}, "fastest_reaction_by_r²SCAN+rVV10_at_250_C": {"equation": "SiMe₃(NMe₂) → C₅H₁₄NSi* + H*, by C–H scission", "doubts": ["Some of these results are doubtful; see the notes after them."], "sort": "scission of one of its C–H bonds", "lengths_at_its_top_Å": {"C–H, parting": 1.39}, "bader_charge_of_the_gas's_atoms_at_its_end_e": -1.13, "barrier_eV": {"r²SCAN+rVV10": 0.32, "rev-vdW-DF2": 0.34, "optB88-vdW": 0.43, "spread": "0.11 eV (34%)"}, "vibrations": "calculated", "log10_prefactor_per_second_at_250_C": 12.1, "notes_on_the_results": {"doubts": ["Its reaction energy is that of a lower form of the product, to which no way was calculated."]}}, "log10_rate_of_the_fastest_reaction_per_site_per_second": {"r²SCAN+rVV10": [5.4, 5.3, 5.3], "rev-vdW-DF2": [5.4, 5.3, 4.8], "optB88-vdW": [5.4, 5.2, 4.4], "spread": [0.0, 0.1, 0.9]}, "other_reactions": [{"equation": "SiMe₃(NMe₂) → SiMe₃* + NMe₂*", "doubts": ["Some of these results are doubtful; see the notes after them."], "notes_on_the_results": {"doubts": ["No path was found.", "On its path the molecule comes near its periodic image, so the values include that contact."]}}]}, "SiOCH": {"cell": "1.45 nm², 109 atoms before the gas, 1×1 k-points and 540 eV", "whole_molecule": {"held_by": "1 hydrogen bond between its N and the face's H", "shortest_distances_Å": {"its N to the face's H": 1.68}, "bader_charge_of_the_bound_molecule_e": 0.08, "binding_energy_eV": {"r²SCAN+rVV10": -0.84, "rev-vdW-DF2": -0.79, "optB88-vdW": -0.98, "HSE06-D3(BJ)": -0.88, "ωB97M-V": -0.82, "spread": "0.19 eV (23%)"}, "vibrations": "calculated", "desorption": {"log10_prefactor_per_second_at_250_C": 18.2, "log10_rate_constant_per_second": {"r²SCAN+rVV10": [9.3, 11.0, 12.2], "rev-vdW-DF2": [9.9, 11.5, 12.6], "optB88-vdW": [7.6, 9.7, 11.0], "HSE06-D3(BJ)": [8.8, 10.6, 11.8], "ωB97M-V": [9.5, 11.2, 12.3], "spread": [2.3, 1.8, 1.6]}}}, "fastest_reaction_by_r²SCAN+rVV10_at_250_C": {"equation": "O–H* + SiMe₃(NMe₂) → O–SiMe₃* + HNMe₂", "sort": "exchange of its NMe₂ with the face's O–H", "lengths_at_its_top_Å": {"O–H, parting": 1.65, "H–N, forming": 1.05, "Si–O, forming": 2.31}, "barrier_eV": {"r²SCAN+rVV10": 0.56, "rev-vdW-DF2": 0.52, "optB88-vdW": 0.49, "HSE06-D3(BJ)": 0.58, "ωB97M-V": 0.5, "spread": "0.09 eV (16%)"}, "top_eV": {"r²SCAN+rVV10": -0.28, "rev-vdW-DF2": -0.27, "optB88-vdW": -0.49, "HSE06-D3(BJ)": -0.3, "ωB97M-V": -0.32, "spread": "0.22 eV (79%)"}, "reaction_energy_with_the_by_product_in_the_gas_eV": {"r²SCAN+rVV10": -1.0, "rev-vdW-DF2": -0.93, "optB88-vdW": -1.06, "HSE06-D3(BJ)": -1.07, "ωB97M-V": -1.02, "spread": "0.14 eV (14%)"}, "desorption_barrier_of_the_by_product_eV": {"r²SCAN+rVV10": 0.41, "rev-vdW-DF2": 0.4, "optB88-vdW": 0.57, "HSE06-D3(BJ)": 0.46, "ωB97M-V": 0.45, "spread": "0.17 eV (41%)"}, "vibrations": "calculated", "log10_prefactor_per_second_at_250_C": 11.9}, "log10_rate_of_the_fastest_reaction_per_site_per_second": {"r²SCAN+rVV10": [0.6, 0.3, 0.0], "rev-vdW-DF2": [0.5, 0.2, 0.0], "optB88-vdW": [3.0, 2.2, 1.7], "HSE06-D3(BJ)": [0.8, 0.4, 0.2], "ωB97M-V": [1.1, 0.6, 0.4], "spread": [2.5, 2.0, 1.7]}}}, "inhibitor_layers": {"W(110)": {"form": "a layer of SiC₅H₁₄N from SiMe₃(NMe₂), held by C–W and N–W bonds (SiMe₃(NMe₂) → SiC₅H₁₄N* + ½ H₂)", "molecules_in_the_cell": 3, "molecules_per_nm2": 2.0, "height_Å": 5.4, "bonds_to_the_face": {"Si–W": {"for_each_molecule": 0.3, "mean_Å": 3.18}, "C–W": {"for_each_molecule": 2.3, "mean_Å": 2.36}, "N–W": {"for_each_molecule": 1.0, "mean_Å": 2.4}}, "share_of_the_face_hidden_from_above": 0.84, "widest_opening_from_above_Å": 1.4, "widest_opening_with_one_missing_Å": 7.0, "energy_of_adding_the_first_eV": {"r²SCAN+rVV10": -1.63, "rev-vdW-DF2": -1.39, "optB88-vdW": -1.34, "spread": "0.29 eV (18%)"}, "loss_by_heat": {"equation": "C₅H₁₄NSi* → CH₂* + C₄H₁₂NSi*", "doubts": ["Only the scission of one of each molecule's Si–C bonds was searched. Its other bonds may part far sooner.", "Some of these results are doubtful; see the notes after them."], "vibrations": "calculated and estimated", "log10_rate_of_crossing_its_top_per_molecule_per_second": {"r²SCAN+rVV10": [10.7, 11.0, 11.3], "rev-vdW-DF2": [10.5, 10.9, 11.1], "optB88-vdW": [9.7, 10.2, 10.6], "spread": [1.0, 0.8, 0.7]}, "notes_on_the_results": {"doubts": ["By r²SCAN+rVV10 at 250 °C its product mostly falls back, so its rate of crossing is an upper limit on its decomposing by this path.", "In C₅H₁₄NSi* → CH₂* + C₄H₁₂NSi* nothing was followed to the gas. Its products lie where the path ended, which may be far above their lowest places. So the molecule may decompose nearly as fast as it crosses that top."]}}, "loss_by_H₂": {"equation": "C₅H₁₄NSi* + H₂ → SiMe₃(NMe₂) + H*", "doubts": ["Some of these results are doubtful; see the notes after them."], "reaction_energy_with_the_by_product_in_the_gas_eV": {"r²SCAN+rVV10": 0.5, "rev-vdW-DF2": 0.46, "optB88-vdW": 0.57, "spread": "0.11 eV (22%)"}, "vibrations": "calculated", "log10_rate_per_molecule_per_second": {"r²SCAN+rVV10": [-5.7, -1.5, 0.9], "rev-vdW-DF2": [-3.8, -0.5, 1.5], "optB88-vdW": [-4.0, -0.6, 1.6], "spread": [1.9, 1.0, 0.7]}, "notes_on_the_results": {"doubts": ["Its path passes through a minimum at -1.58 eV in r²SCAN+rVV10, and its rate includes the wait there, with another state's vibrations standing in for that minimum's.", "Its saddle is very loose, or another motion's.", "The layer is crowded, in that its weakest molecule gains 0.3 eV less than a lone one in r²SCAN+rVV10. Any one molecule's loss can relieve that, so a fast loss may only thin the layer."]}}}, "SiOCH": {"form": "a layer of SiC₃H₉ from SiMe₃(NMe₂), held by Si–O bonds, in place of some of the face's H (SiMe₃(NMe₂) + H* → SiC₃H₉* + C₂H₇N)", "doubts": ["Some of these results are doubtful; see the notes after them."], "molecules_in_the_cell": 1, "molecules_per_nm2": 0.7, "height_Å": 3.1, "bonds_to_the_face": {"Si–O": {"for_each_molecule": 1.0, "mean_Å": 1.65}}, "share_of_the_face_hidden_from_above": 0.2, "widest_opening_from_above_Å": 10.4, "face's_protons_left_in_the_cell": {"O–H": 1}, "energy_of_adding_the_first_eV": {"r²SCAN+rVV10": -1.0, "rev-vdW-DF2": -0.94, "optB88-vdW": -1.09, "HSE06-D3(BJ)": -1.1, "ωB97M-V": -1.03, "spread": "0.16 eV (16%)"}, "loss_by_H₂": {"equation": "C₃H₉Si* + H₂ → C₃H₁₀Si + H*", "top_eV": {"r²SCAN+rVV10": 2.55, "rev-vdW-DF2": 2.48, "optB88-vdW": 2.53, "HSE06-D3(BJ)": 2.57, "ωB97M-V": 2.67, "spread": "0.19 eV (7%)"}, "reaction_energy_with_the_by_product_in_the_gas_eV": {"r²SCAN+rVV10": 1.37, "rev-vdW-DF2": 1.31, "optB88-vdW": 1.5, "HSE06-D3(BJ)": 1.38, "ωB97M-V": 1.38, "spread": "0.19 eV (14%)"}, "vibrations": "calculated", "log10_rate_per_molecule_per_second": {"r²SCAN+rVV10": [-27.3, -21.4, -17.4], "rev-vdW-DF2": [-26.5, -20.7, -16.8], "optB88-vdW": [-27.1, -21.2, -17.2], "HSE06-D3(BJ)": [-27.5, -21.5, -17.5], "ωB97M-V": [-28.8, -22.6, -18.4], "spread": [2.3, 1.9, 1.6]}}, "notes_on_the_results": {"doubts": ["The layer that we call full hides 20% of the face, not counting the face's own groups, and has an opening 10.4 Å wide. One more molecule can be added, and only our criterion on its energy stops the layer there."]}}}, "precursor_on_a_full_layer": {"W(110)": {"note": "These take the layer as given, though r²SCAN+rVV10 doesn't show it to stay at 150 or 250 or 350 °C.", "cell": "1.48 nm², with 147 atoms in the slab and its layer, 2×2 k-points and a cutoff of 510 eV", "not_searched": ["The products of scission of its Ru–EtCp bond didn't keep their bonds as DFT relaxed them."], "whole_molecule": {"held_by": "no bond or hydrogen bond, going by distances", "shortest_distances_Å": {"its C to an inhibitor's H": 2.5}, "height_of_its_Ru_above_the_undisturbed_layer's_highest_heavy_atom_Å": 2.6, "bader_charge_of_the_bound_molecule_e": 0.0, "binding_energy_eV": {"r²SCAN+rVV10": -0.65, "rev-vdW-DF2": -0.58, "optB88-vdW": -0.87, "spread": "0.29 eV (45%)"}, "vibrations": "estimated", "desorption": {"log10_prefactor_per_second_at_250_C": 18.2, "log10_rate_constant_per_second": {"r²SCAN+rVV10": [11.8, 13.0, "at once"], "rev-vdW-DF2": [12.6, "at once", "at once"], "optB88-vdW": [9.2, 11.0, 12.1], "spread": [3.4, null, null]}}}, "fastest_reaction_by_r²SCAN+rVV10_at_250_C": {"equation": "Ru(EtCp)₂ → C₁₄H₁₇Ru* + H*, by C–H scission", "doubts": ["Some of these results are doubtful; see the notes after them."], "sort": "scission of one of its C–H bonds", "lengths_at_its_top_Å": {"C–H, parting": 1.42}, "barrier_eV": {"r²SCAN+rVV10": 1.54, "rev-vdW-DF2": 1.64, "optB88-vdW": 1.73, "spread": "0.19 eV (12%)"}, "vibrations": "estimated", "log10_prefactor_per_second_at_250_C": 12.7, "notes_on_the_results": {"doubts": ["The search moved inhibitors by up to 2.6 Å across the face, and the energies include that. No barrier to those moves was calculated, so the layer may block more than this shows."]}}, "log10_rate_of_the_fastest_reaction_per_site_per_second": {"r²SCAN+rVV10": [-9.0, -7.6, -6.7], "rev-vdW-DF2": [-11.1, -9.3, -8.0], "optB88-vdW": [-8.8, -7.4, -6.5], "spread": [2.3, 1.9, 1.5]}}, "SiOCH": {"cell": "1.45 nm², with 121 atoms in the slab and its layer, 1×1 k-points and a cutoff of 540 eV", "whole_molecule": {"held_by": "no bond or hydrogen bond, going by distances", "shortest_distances_Å": {"its C to the face's H": 2.61}, "height_of_its_Ru_above_the_undisturbed_layer's_highest_heavy_atom_Å": 0.3, "bader_charge_of_the_bound_molecule_e": 0.01, "binding_energy_eV": {"r²SCAN+rVV10": -0.72, "rev-vdW-DF2": -0.67, "optB88-vdW": -0.98, "HSE06-D3(BJ)": -0.82, "ωB97M-V": -0.82, "spread": "0.31 eV (43%)"}, "vibrations": "estimated", "desorption": {"log10_prefactor_per_second_at_250_C": 18.2, "log10_rate_constant_per_second": {"r²SCAN+rVV10": [10.9, 12.4, "at once"], "rev-vdW-DF2": [11.6, 12.9, "at once"], "optB88-vdW": [7.9, 9.9, 11.2], "HSE06-D3(BJ)": [9.7, 11.4, 12.5], "ωB97M-V": [9.7, 11.4, 12.5], "spread": [3.7, 3.0, null]}}}, "fastest_reaction_by_r²SCAN+rVV10_at_250_C": {"equation": "O–H* + Ru(EtCp)₂ → O–Ru(EtCp)* + EtCpH", "sort": "exchange of its EtCp with the face's O–H", "lengths_at_its_top_Å": {"O–H, parting": 1.26, "H–C, forming": 1.35, "Ru–O, forming": 2.14}, "barrier_eV": {"r²SCAN+rVV10": 2.51, "rev-vdW-DF2": 2.48, "optB88-vdW": 2.36, "HSE06-D3(BJ)": 2.73, "ωB97M-V": 2.84, "spread": "0.48 eV (19%)"}, "reaction_energy_with_the_by_product_in_the_gas_eV": {"r²SCAN+rVV10": 2.46, "rev-vdW-DF2": 2.47, "optB88-vdW": 2.09, "HSE06-D3(BJ)": 2.47, "ωB97M-V": 2.47, "spread": "0.38 eV (15%)"}, "desorption_barrier_of_the_by_product_eV": {"r²SCAN+rVV10": 1.43, "rev-vdW-DF2": 1.43, "optB88-vdW": 1.5, "HSE06-D3(BJ)": 1.28, "ωB97M-V": 1.28, "spread": "0.22 eV (15%)"}, "vibrations": "estimated", "log10_prefactor_per_second_at_250_C": 12.8}, "log10_rate_of_the_fastest_reaction_per_site_per_second": {"r²SCAN+rVV10": [-24.7, -19.2, -15.8], "rev-vdW-DF2": [-24.7, -19.3, -16.0], "optB88-vdW": [-20.2, -15.6, -12.7], "HSE06-D3(BJ)": [-24.8, -19.7, -16.6], "ωB97M-V": [-25.2, -20.5, -17.4], "spread": [5.0, 4.9, 4.7]}}}, "precursor_on_a_layer_with_one_molecule_missing": {"SiOCH": "The cell holds one molecule, so this is the clean surface."}, "comparison": {"about": "These are calculated steps on ideal slabs, and no forecast of whether or where a film grows, even where the methods agree. A rule that we built on such steps called 22 of 50 published cases of selective deposition rightly (44%), where always saying “no selectivity” gets 25. What follows comes from the same states as the rates above. The precursor's uptake is how often an empty site gains it for at least a second. Where the bound molecule stays that long, every collision is assumed to count, less any that a calculated saddle before that state turns back. Otherwise it's the collisions times the chance of its likeliest reaction that leaves its central atom there. It has a range where a product can fall back or carry that atom off, or where the whole molecule, if it ignored its neighbours, would fill most sites but leaves within a second, as the further step that uses that state up takes a second or no time. Where r²SCAN+rVV10 has a by-product leave within that second, its calculated exit is the further step, and gives no range. By our own criterion the inhibitor stays where a lone molecule takes the layer's form within 100 s at 100 Pa, and then can't return to the gas within a second. A form that loses an H to a metal, or an acidic one to a bare metallic nitride's N or a metal's adsorbed O (whose hop to the metal is assumed), stays instead unless it's over 0.2 eV uphill in free energy, with that H adsorbed or gone as H₂ at 0.1 Pa, and always where we lack the H's energy. The layer is then taken to be complete, unless heat removes one of its molecules, or takes one over the top of a scission on a metal (other than a β hydrogen's), within a second, which may only thin it, and the precursor then has no rate. Nor has it where a form that wouldn't last crosses such a top, or loses one of two fragments other than H, sooner than it returns to the gas. Otherwise, where no form stays the surface is taken to be clean, though a few molecules may still break there, and where only another form does, whose layer wasn't calculated, the precursor has no rate. A layer is full by our own cut-off on what a further molecule gains, and a missing molecule's site is as it was before the inhibitor came. Further bonds, cross-links and reactions of a molecule's leftover ligands are left out, and only a few sorts of loss were searched. A form that has given off a by-product is assumed not to return, though on a hydroxylated oxide it might, by taking a neighbouring OH's proton.", "the_inhibitor's_fate": {"W(110)": {"note": "These leave out a possible way of decomposing, which wasn't searched.", "r²SCAN+rVV10": ["thins or decomposes", "thins or decomposes", "thins or decomposes"], "rev-vdW-DF2": ["thins or decomposes", "thins or decomposes", "thins or decomposes"], "optB88-vdW": ["thins or decomposes", "thins or decomposes", "thins or decomposes"]}, "SiOCH": {"note": "These leave out its decomposition, which has no calculated rate.", "r²SCAN+rVV10": ["stays", "stays", "stays"], "rev-vdW-DF2": ["stays", "stays", "stays"], "optB88-vdW": ["stays", "stays", "stays"], "HSE06-D3(BJ)": ["stays", "stays", "stays"], "ωB97M-V": ["stays", "stays", "stays"]}}, "log10_of_the_precursor's_uptake_on_W(110)_over_that_on_SiOCH": {"without the inhibitor": {"r²SCAN+rVV10": ["18.8 to 22.8", 18.6, 15.6], "rev-vdW-DF2": ["19.1 to 22.0", 17.8, 15.0], "optB88-vdW": ["14.4 to 18.1", 14.7, 12.4], "spread": [4.7, 3.9, 3.2]}}, "at_250_C": {"the inhibitor": "By r²SCAN+rVV10, on W(110) the inhibitor thins or decomposes, and on SiOCH it stays. On W(110) heat breaks up a better-held molecule of the layer in very roughly 10^-11 s (C₅H₁₄NSi* → CH₂* + C₄H₁₂NSi*, -0.3 eV), though its fragments may rejoin. What that leaves can differ from the calculated gap. On W(110) H₂ removes a better-held molecule of the layer in very roughly 10^2 s (C₅H₁₄NSi* + H₂ → SiMe₃(NMe₂) + H*, +0.5 eV), which may only thin it, as it's crowded. What that leaves can differ from the calculated gap. On SiOCH one more molecule would still lower the free energy, by about 0.4 eV, so a real layer may be denser, and may block better. On SiOCH the layer that we call full hides only 20% of the face, not counting any groups of the face's own. On SiOCH no rate is given for the layer's loss by heat.", "without the inhibitor": "By r²SCAN+rVV10, on W(110) the precursor binds by 4.4 eV and stays, and is assumed to be taken up at every collision, which is an upper limit, as any barrier on its way in is left out. On W(110) its bound state already has a bond far longer than in the gas, and so is partly reacted. On SiOCH the precursor is taken up by reacting (O–H* + Ru(EtCp)₂ → O–Ru(EtCp)* + EtCpH), at under 10^-10 s⁻¹. On SiOCH part of that reaction's way has no calculated top, so the rate may be too high. Its calculated uptake is at least tenfold faster on W(110) by all 3 methods."}}, "run_times": {"about": "Measured hours of all the calculations that this pair draws on, most of which other records share. A card is a GPU.", "programs": ["dft", "dft", "PET-MAD-S 1.6.0", "simple-dftd3 1.7"], "r²SCAN+rVV10": {"core_hours": 1499.09, "card_hours": 0.04}, "rev-vdW-DF2": {"core_hours": 147.17}, "optB88-vdW": {"core_hours": 118.73}, "HSE06-D3(BJ)": {"core_hours": 0.42, "card_hours": 0.15}, "ωB97M-V": {"core_hours": 1.03, "card_hours": 0.32}, "searches, and other runs": {"core_hours": 492.54, "card_hours": 0.17}}}